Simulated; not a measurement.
{"formula": "SrCeSiO5", "space_group": "C2/c", "property": "effective masses", "method": {"name": "r²SCAN without spin–orbit coupling or phonons, as the bare bands' conductivity masses, averaged over each edge's carriers at 300 K", "program": "The DFT code and BoltzTraP2 26.3.1"}, "notes": ["A carrier's mass is the harmonic mean over directions.", "The distance to the next band is the least at one k-point, among the states within 0.1 eV of the edge.", "Values are capped at 50 mₑ. A heavier mass is only rough, and the interpolation's noise can make it far too light.", "Coordinates of k are in the reciprocal axes of the conventional cell.", "The remaining notes are on the crystal's structure and ground state.", "The gap in r²SCAN is typically 20 to 30% too narrow, by our tests."], "caution": "Some of these results are doubtful; see the notes after them.", "structure": {"cell": {"a": 6.971, "b": 9.526, "c": 7.655, "beta": 110.75}, "sites": [["Sr", "4e", 0, 0.3434, 0.25], ["Ce", "4a", 0, 0, 0], ["Si", "4e", 0, 0.6817, 0.25], ["O", "4e", 0, 0.091, 0.25], ["O", "8f", 0.1105, 0.2176, 0.6383], ["O", "8f", 0.1626, 0.424, 0.9016]], "relaxed_in": "r²SCAN", "starting_structure": "a calculated one from the Alexandria database"}, "values": {"electron_mass_mₑ": "over 50", "electron_masses_by_direction_mₑ": {"along c": "over 50", "normal to the bc plane": "over 50", "along b": "over 50"}, "electron_density_of_states_mass_mₑ": "over 50", "conduction_bottom_at": "zone-boundary point k = (0.5, 0.5, 0)", "distance_to_the_next_conduction_band_eV": 0.0, "hole_mass_mₑ": 2.8, "hole_masses_by_direction_mₑ": {"at 7° from c": 1.1, "along b": 8.4, "at 7° from the normal to the bc plane": 13}, "hole_density_of_states_mass_mₑ": 4.7, "effective_density_of_valence_states_at_300_K_per_cm3": 2.6e+20, "valence_top_at": "Γ", "distance_to_the_next_valence_band_eV": 0.11}, "ground_state": {"method": "r²SCAN", "program": "dft", "energy_above_hull_meV_per_atom": 99, "magnetic_order": "none"}, "notes_on_the_results": {"notes": ["The conduction band comes within 0.02 eV of its bottom at Γ too.", "Electrons, whose edge lies at the zone-boundary point k = (0.5, 0.5, 0): 150 mₑ along c, 1800 normal to the bc plane and 2000 along b, with a harmonic mean of 400. Their band comes within 0.02 eV of that edge at Γ, where the gap counts as direct. Their density-of-states mass, with all bands and valleys, is 51 mₑ. At the edge's own wavevector, the next band lies 0.03 eV higher. Among the states within 0.1 eV of the edge, that vertical distance falls to zero.", "The conduction band may be cerium's 4f, which r²SCAN misplaces."], "on_the_method": {"known_error": "We have no test on bands as narrow as its electrons', whose masses depend strongly on the functional, and whose real carriers often hop as small polarons."}}, "run_times": {"this_property": ["r²SCAN single point with band energies, 5 runs (16 atoms, 45 k-points): from 15 s (bands at 269 k-points) to 28 s (bands at 72 k-points) on 16 vCPUs (Intel Xeon), summing to 98 s.", "r²SCAN single point with band energies (16 atoms, 45 k-points, bands at 1 k-point): 18 s on 4 vCPUs (Intel Xeon).", "BoltzTraP2, band interpolation and Boltzmann transport (16 atoms, 16 bands, 605 irreducible k-points): 9 s on 4 vCPUs (AMD EPYC).", "Together these used 28 vCPU-minutes."]}}